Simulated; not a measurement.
{"formula": "LiAl", "space_group": "Fd-3m", "property": "relaxed structure and ground state", "method": {"name": "B3LYP", "program": "dft", "in_general": "The crystal is relaxed with density functional theory in a plane-wave PAW code, using B3LYP, a hybrid functional that was fitted to molecules, with a fifth of exact exchange, with spin. DFT starts from a learned potential's guess (PET-MAD or PET-OMat) where that lies near the starting structure, and from the starting structure too where the guess goes far. A few collinear magnetic orders are tried wherever a moment survives, and the relaxation keeps the starting symmetry unless such an order lowers it. All this is at 0 K, for perfectly ordered crystals, without zero-point energy, spin–orbit coupling, a Hubbard U or long-range dispersion forces. Here r²SCAN relaxes each crystal first and searches its magnetic orders. B3LYP then relaxes it again on a coarser k-mesh, and its energy is corrected to the usual mesh by the change that r²SCAN shows between the two. In HSE06, where we tested it, that leaves an error of about 2 meV per atom in an insulator, and up to 20 in a metal. Where both functionals give a crystal no moments and a gap of over 0.15 eV, and r²SCAN shows that the coarser mesh displaces its structure, that is corrected in the same way."}, "notes": ["B3LYP began from r²SCAN's result, and ran on a coarser k-mesh. Its energy is corrected to the usual mesh by the change that r²SCAN shows between the two, which in a metal leaves it uncertain by 5 to 20 meV per atom."], "structure": {"origin_choice": 2, "cell": {"a": 6.366}, "sites": [["Li", "8a", 0.125, 0.125, 0.125], ["Al", "8b", 0.375, 0.375, 0.375]], "relaxed_in": "B3LYP", "starting_structure": "a calculated one from the Materials Project", "before_relaxation": {"space_group": "Fd-3m", "origin_choice": 2, "cell": {"a": 6.327}, "sites": [["Li", "8a", 0.125, 0.125, 0.125], ["Al", "8b", 0.375, 0.375, 0.375]]}}, "values": {"volume_Å3_per_atom": 16.13, "density_g_per_cm3": 1.75, "formation_energy_eV_per_atom": -0.331, "band_gap_eV": 0.0, "magnetic_order": "none"}, "notes_on_the_results": {"notes": ["Relaxed LiAl: space group Fd-3m, 4 atoms in the primitive cell, 16.13 Å³ per atom, 1.75 g/cm³", "Neighbours: Li has 4 Li at 2.76 Å and 10 Al (4 at 2.76 and 6 at 3.18 Å). Al has 4 Al at 2.76 Å and 10 Li (4 at 2.76 and 6 at 3.18 Å).", "Formation energy: −0.331 eV per atom, from bcc Li (space group Im-3m) and fcc Al (space group Fm-3m).", "Magnetism: no moments.", "r²SCAN had relaxed the crystal to 15.95 Å³ per atom.", "Band gap (B3LYP): none, so it is a metal."]}, "run_times": {"this_calculation": ["r²SCAN single point, 5 runs (4 atoms): from 3 s (8×8×8 k-mesh, light settings) to 12 s (15×15×15 k-mesh) on 4 vCPUs, summing to 32 s.", "r²SCAN relaxation, 2 runs (4 atoms, 4 steps): 3 s (9×9×9 k-mesh) and 4 s (15×15×15 k-mesh) on 4 vCPUs (AMD EPYC).", "B3LYP relaxation (4 atoms, 7×7×7 k-mesh, 4 steps): 27 s on 16 vCPUs (AMD EPYC).", "Together these used 9.8 vCPU-minutes."]}}